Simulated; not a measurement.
{"formula": "Ni2RhZn", "space_group": "Cmmm", "property": "relaxed structure and formation energy", "method": {"name": "r²SCAN", "program": "dft", "known_error": "On magnetic metals in our tests, it missed measured formation enthalpies by 0.08 eV per atom and volumes by 2% on average. Its competing phases and elements may have used any of our builds. Put on one zero, their energies agreed within 0.13 meV per atom in nine of ten, but about one magnetic run in fifty ended in another state."}, "notes": ["A learned potential took the relaxation's first steps, and DFT finished it. No distortion of lower symmetry was looked for, except any that an order of spins or orbitals brings, so the crystal may be unstable against one.", "The hull is built from a list of measured and predicted phases of these elements, in the same method. Most of those were relaxed by a learned potential and then loosely by DFT, which in a few left the potential's cell as it was.", "In our tests the cohesive energies of 22 transition metals missed by 0.4 eV per atom on average, and a compound carries its elements' errors in proportion.", "The states at the Fermi level are averaged over about 0.1 eV.", "The formation energy is relative to ferromagnetic fcc Ni, fcc Rh and hcp Zn.", "Our list of phases has no other structure of this formula, so none was compared."], "caution": "Some of these results are doubtful; see the notes after them.", "values": {"formation_energy_eV_per_atom": -0.12, "energy_above_hull_meV_per_atom": 98, "cohesive_energy_eV_per_atom": 4.17, "band_gap_eV": 0.0, "states_at_fermi_level_per_eV_per_atom": 0.87, "unenhanced_sommerfeld_coefficient_mJ_per_K2_per_mol_of_atoms": 2.04, "density_g_per_cm3": 9.93, "volume_Å3_per_atom": 11.94, "magnetic_order": "ferromagnetic", "kind_of_order_is_decided_in_this_method": false, "net_moment_μB_per_formula_unit": 0.94, "dimensions_of_bonding": 3, "is_polar": false, "nearest_neighbours_Å": {"Ni–Ni": 2.56, "Rh–Zn": 2.56}, "neighbours": {"Ni": "4 Ni (2 at 2.56 and 2 at 2.60 Å), 4 Rh at 2.56 Å and 4 Zn at 2.56 Å [cuboctahedron]", "Rh": "2 Zn at 2.56 Å, 8 Ni at 2.56 Å and 2 Rh at 2.60 Å [cuboctahedron]", "Zn": "2 Rh at 2.56 Å, 8 Ni at 2.56 Å and 2 Zn at 2.60 Å [cuboctahedron]"}, "lowest_mixture_of_other_formulas": [{"formula": "RhZn", "space_group": "Pm-3m", "share_of_atoms": 0.5, "formation_energy_eV_per_atom": -0.436, "structure_is_from": "the Materials Project"}, {"formula": "Ni", "share_of_atoms": 0.5}], "energy_above_that_mixture_meV_per_atom": 98}, "structure": {"cell": {"a": 5.118, "b": 7.182, "c": 2.599}, "sites": [["Ni", "4e", 0.25, 0.25, 0], ["Rh", "2c", 0.5, 0, 0.5], ["Zn", "2d", 0, 0, 0.5]], "relaxed_in": "r²SCAN", "before_relaxation": {"source": "a calculated one from the Alexandria database", "space_group": "Cmmm", "cell": {"a": 5.185, "b": 7.213, "c": 2.653}, "sites": [["Ni", "4e", 0.25, 0.25, 0], ["Rh", "2c", 0.5, 0, 0.5], ["Zn", "2d", 0, 0, 0.5]]}}, "notes_on_the_results": {"notes": ["The magnetic order is undecided, since the lowest states are too close to rank with confidence. DFT often gives a metal weak moments that the real one lacks, so this one's may not be real."]}, "run_times": {"relaxation_and_ground_state": ["The learned potential PET-OMat, first guess at the structure, which DFT may not use (4 atoms): 13 s on 4 vCPUs (AMD EPYC).", "r²SCAN single point, 10 runs: from 8 s (4 atoms, 225 k-points, spin-polarised) to 24 s (8 atoms, 480 k-points, spin-polarised, light settings) on 4 vCPUs (AMD EPYC), summing to 2.7 min.", "r²SCAN single point, 4 runs (8 atoms, spin-polarised): from 7 s (8×8×8 k-mesh, light settings) to 30 s (2,366 k-points) on 16 vCPUs (AMD EPYC), summing to 61 s.", "r²SCAN relaxation, 4 runs (spin-polarised): from 11 s (4 atoms, 784 k-points, 6 steps) to 36 s (8 atoms, 2,366 k-points, 4 steps) on 16 vCPUs (AMD EPYC), summing to 1.8 min.", "r²SCAN single point with band energies (4 atoms, 4,732 k-points, bands at 708 k-points, spin-polarised): 19 s on 16 vCPUs (AMD EPYC).", "Together these used 61 vCPU-minutes."]}}